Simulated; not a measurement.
{"formula": "Rb2Ag2SiS4", "space_group": "C2/c", "property": "electric field gradients and quadrupole couplings", "method": {"name": "r²SCAN+rVV10", "program": "dft", "known_error": "In our tests on 74 crystals, 83 quadrupole couplings of various elements lay typically 10% from the measured ones, and within 25% four times in five, though small ones can be far off."}, "notes": ["The gradients are for atoms at rest. Vzz is the tensor's principal value of largest size. A coupling is the size of eQVzz/h, for the isotope's tabulated quadrupole moment Q (Stone, IAEA, INDC(NDS)-0833, 2021). A site's number counts its element's sites in the structure's order.", "The remaining notes are on the crystal's structure and ground state.", "r²SCAN+rVV10 puts Cu's and Ag's filled d levels too high, so such a compound's gap is typically 0.6 to 1.1 eV too narrow, and can close."], "caution": "Some of these results are doubtful; see the notes after them.", "structure": {"cell": {"a": 7.371, "b": 21.81, "c": 6.295, "beta": 115.83}, "sites": [["Rb", "4e", 0, 0.0587, 0.25], ["Rb", "4e", 0, 0.808, 0.25], ["Ag", "4e", 0, 0.3186, 0.25], ["Ag", "4e", 0, 0.4646, 0.25], ["Si", "4e", 0, 0.6229, 0.25], ["S", "8f", 0.1971, 0.3213, 0.6637], ["S", "8f", 0.1995, 0.4327, 0.0393]], "relaxed_in": "r²SCAN+rVV10", "starting_structure": "a guess, made by putting other elements into another crystal's structure, and relaxing or resizing it with learned potentials"}, "values": {"sites": {"Rb1": {"Vzz_1e21_V_per_m2": 4.27, "asymmetry": 0.22, "Vzz_axis": "at 83° to its shortest bond (to S)", "isotope": "87Rb", "quadrupole_coupling_size_MHz": 13.8, "highest_NQR_line_MHz": 6.95}, "Rb2": {"Vzz_1e21_V_per_m2": -3.65, "asymmetry": 0.81, "Vzz_axis": "along b", "isotope": "87Rb", "quadrupole_coupling_size_MHz": 11.8, "highest_NQR_line_MHz": 6.5}, "Ag1": {"Vzz_1e21_V_per_m2": -22.3, "asymmetry": 0.33}, "Ag2": {"Vzz_1e21_V_per_m2": -13.5, "asymmetry": 0.83}, "Si": {"Vzz_1e21_V_per_m2": -0.77, "asymmetry": 0.6}, "S1": {"Vzz_1e21_V_per_m2": -9.8, "asymmetry": 0.97, "isotope": "33S", "quadrupole_coupling_size_MHz": 16.4, "highest_NQR_line_MHz": 9.41}, "S2": {"Vzz_1e21_V_per_m2": 9.16, "asymmetry": 0.37, "isotope": "33S", "quadrupole_coupling_size_MHz": 15.4, "highest_NQR_line_MHz": 7.86}}}, "ground_state": {"method": "r²SCAN+rVV10", "program": "dft", "energy_above_hull_meV_per_atom": 0, "magnetic_order": "none"}, "notes_on_the_results": {"notes": ["Where the asymmetry is near 1, Vzz's sign and axis say little."]}, "run_times": {"this_property": ["r²SCAN+rVV10 single point with electric field gradients (18 atoms, 90 k-points): 21 s on 16 vCPUs (Intel Xeon)."]}}